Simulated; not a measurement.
{"formula": "LiLa2Fe2Po2O12", "space_group": "P3", "property": "a calculation that gave no result", "of": {"calculation": "magnetocrystalline anisotropy", "settings": {"functional": "r2SCAN", "self-consistent": false}}, "method": {"name": "magnetocrystalline anisotropy, for the crystal as relaxed in r²SCAN+U (U = 2.5 eV on Fe)", "program": "dft"}, "notes": ["The remaining notes are on the crystal's structure and ground state.", "Nearly all the compounds of Po from which the hull is built are copies of like elements' compounds, so a missing competing phase is likelier than usual.", "Without spin–orbit coupling, the gap in r²SCAN+U of a compound of Pb, Bi or Po can be far wider than the real one, as it is in PbTe and Bi₂Te₃.", "r²SCAN+U can choose the wrong magnetic order, or give one to a crystal that really has none."], "caution": "The crystal's structure or ground state is in some doubt; see the notes after the results.", "structure": {"cell": {"a": 5.406, "c": 10.363}, "sites": [["Li", "1a", 0, 0, -0.0037], ["La", "1b", "1/3", "2/3", 0.0121], ["La", "1b", "1/3", "2/3", 0.5241], ["Fe", "1a", 0, 0, 0.7483], ["Fe", "1c", "2/3", "1/3", 0.2563], ["Po", "1a", 0, 0, 0.2725], ["Po", "1c", "2/3", "1/3", 0.7739], ["O", "3d", 0.3221, 0.0452, 0.1496], ["O", "3d", 0.3418, 0.3055, 0.3701], ["O", "3d", 0.3043, 0.2885, 0.8818], ["O", "3d", 0.3285, 0.0265, 0.6562]], "relaxed_in": "r²SCAN+U (U = 2.5 eV on Fe)", "starting_structure": "a guess, made by putting other elements into another crystal's structure, with its cell estimated from like compounds, by learned potentials and a fit to DFT's volumes"}, "ground_state": {"method": "r²SCAN+U", "program": "dft", "energy_above_hull_meV_per_atom": 78, "magnetic_order": "ferromagnetic", "kind_of_order_is_decided_in_this_method": false}, "notes_on_the_results": {"notes": ["The anisotropy is not settled, since the spins' response to spin–orbit coupling comes out unstable in second variation. Self-consistent runs, which don't need that response, weren't made. An unstable response may be the method's fault, or the calculated collinear order may be no minimum.", "The remaining notes are on the crystal's structure and ground state.", "The magnetic order is undecided, since the lowest states are too close to rank with confidence."]}, "run_times": {"this_calculation": ["r²SCAN single point with force-theorem magnetic anisotropy, stopped by an error, 3 runs (19 atoms, 75 k-points, spin-polarised): 71 s to 2.4 min each on 16 vCPUs (Intel Xeon), summing to 4.9 min.", "r²SCAN single point (19 atoms, 75 k-points, spin-polarised): 36 s on 16 vCPUs (Intel Xeon).", "pymatgen, Ewald sums of magnetic dipoles: 1 s on 4 vCPUs (AMD EPYC).", "Together these used 88 vCPU-minutes."]}}